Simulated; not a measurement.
{"formula": "KLuMnS3", "space_group": "Cmcm", "property": "refractive index and optical absorption", "method": {"name": "r²SCAN by independent particles, moved to HSE06's gap, without excitons, local fields, phonons or spin–orbit coupling", "program": "dft", "known_error": "We have no test on magnets, and in our tests on 54 other crystals with direct gaps over 1.2 eV, it missed the refractive index measured below the gap by 3% on average."}, "notes": ["In a magnet one shift for all transitions is crude, and those within an ion's own shell, which colour many such crystals, are missing.", "The onsets share the error of HSE06's gap. In our tests on eight chalcogenides of divalent manganese, HSE06 missed the measured gap by 0.3 eV on average, and was about 1 eV too narrow in the one oxide.", "The remaining notes are on the crystal's structure and ground state.", "r²SCAN can choose the wrong magnetic order, or give one to a crystal that really has none."], "caution": "The crystal's structure or ground state is in some doubt; see the notes after the results.", "structure": {"cell": {"a": 3.945, "b": 14.168, "c": 10.439}, "sites": [["K", "4c", 0, 0.2586, 0.25], ["Lu", "4a", 0, 0, 0], ["Mn", "4c", 0, 0.5375, 0.25], ["S", "4c", 0, 0.9405, 0.25], ["S", "8f", 0, 0.3775, 0.5581]], "relaxed_in": "r²SCAN", "starting_structure": "a calculated one from the Open Quantum Materials Database"}, "values": {"refractive_index_at_long_wavelengths": 2.17, "electronic_permittivity": 4.73, "refractive_index_at_589_nm": 2.28, "refractive_index_at_589_nm_by_polarisation": {"along a": 2.34, "along b": 2.12, "along c": 2.37}, "birefringence_at_long_wavelengths": 0.192, "birefringence_at_589_nm": 0.25, "abbe_number": 14, "onset_of_direct_absorption_at_1_per_μm_eV": 3.44, "onset_above_band_gap_eV": 0.2, "onset_of_direct_absorption_at_10_per_μm_eV": 3.56, "direct_absorption_at_589_nm_per_μm": 0, "efficiency_of_an_ideal_solar_cell_0.5_μm_thick_by_direct_absorption_percent": 1.6}, "ground_state": {"method": "r²SCAN", "program": "dft", "energy_above_hull_meV_per_atom": 32, "magnetic_order": "antiferromagnetic"}, "notes_on_the_results": {"notes": ["Every transition is moved up by 1.10 eV, which makes the least direct gap 3.30 eV, as in HSE06. The band gap in HSE06 is 3.24 eV, and without phonons nothing is absorbed between the two.", "The transition across r²SCAN's least direct gap is forbidden or nearly so: its Kane energy 2|p|²/m is under 0.01 eV. The first transition at that point whose mean Kane energy is 1 eV or more lies 2.21 eV higher.", "Some polarisation reaches 1 per μm at 3.41 eV, and at 3.62 eV all of them do, a spread of 0.21 eV. By axis, it is first reached at 3.41 eV along a, 3.62 eV along b and 3.44 eV along c.", "Up to 10 eV, the mean ε₂, smoothed by 0.1 eV, has peaks of 4.4 at 4.0 eV, 3.8 at 4.7 eV, 5.7 at 6.1 eV and 6.2 at 9.4 eV.", "The remaining notes are on the crystal's structure and ground state.", "Without a U, the gap in r²SCAN of a compound with moments on an open d shell can be several times too narrow."]}, "run_times": {"this_property": ["HSE06 single point with band energies (24 atoms, 12 k-points, bands at 8 k-points, spin-polarised): 43 s on 16 vCPUs (AMD EPYC).", "r²SCAN single point with independent-particle optics (24 atoms, 72 k-points, 36-point k-mesh for the optics, 281 bands, k·p interpolation between the k-points, spin-polarised): 58 s on 16 vCPUs (AMD EPYC).", "r²SCAN single point with independent-particle optics (24 atoms, 72 k-points, 1 k-point for the optics, 82 empty bands, spin-polarised): 53 s on 16 vCPUs (Intel Xeon).", "Together these used 41 vCPU-minutes."]}}